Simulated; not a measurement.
{"formula": "EuPtGa", "space_group": "Pnma", "property": "altermagnetism and spin splitting", "method": {"name": "r²SCAN", "program": "dft", "known_error": "Its classing of a given order agreed with a second analysis for all 137 antiferromagnets in our tests, so it is as sure as the calculated order and structure."}, "notes": ["In the calculated order, spins are opposed in half of the Eu–Eu pairs at 3.69 Å and in all at 3.72 Å. The real crystal's pattern can be another.", "The values leave out spin–orbit coupling.", "The remaining notes are on the crystal's structure and ground state.", "r²SCAN puts Eu's filled 4f levels too high, which narrows the gap of a compound of divalent Eu or closes it, and its volume can be 5% too small. It also binds trivalent Eu too weakly, by about 0.6 eV for each Eu atom beyond its usual error, in our test against measurement.", "r²SCAN can choose the wrong magnetic order in a metal."], "structure": {"cell": {"a": 7.208, "b": 4.475, "c": 7.716}, "sites": [["Eu", "4c", 0.0169, 0.25, 0.1891], ["Pt", "4c", 0.2933, 0.25, 0.8962], ["Ga", "4c", 0.1624, 0.25, 0.5748]], "relaxed_in": "r²SCAN", "starting_structure": "a calculated one from the Materials Project"}, "values": {"is_altermagnet": false, "largest_spin_moment_within_a_sphere_μB": 6.71, "best_other_order_less_best_altermagnet_meV_per_magnetic_atom": -9.5}, "ground_state": {"method": "r²SCAN", "program": "dft", "energy_above_hull_meV_per_atom": 0, "magnetic_order": "antiferromagnetic"}, "notes_on_the_results": {"notes": ["It isn't an altermagnet, since a translation takes one spin's atoms to the other's, which makes the two spins' bands the same at every k-point. Of the orders that were searched, the best altermagnet lies 9.5 meV per Eu higher. That compares the best order of each sort on the structure and k-points of the search's rougher runs, and so leaves out what each gains by relaxing."]}}